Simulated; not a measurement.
{"formula": "Li2AgZrF8", "space_group": "I-4", "property": "refractive index and optical absorption", "method": {"name": "r²SCAN by independent particles, moved to HSE06's gap, without excitons, local fields, phonons or spin–orbit coupling", "program": "dft", "known_error": "We have no test on magnets, and in our tests on 54 other crystals with direct gaps over 1.2 eV, it missed the refractive index measured below the gap by 3% on average."}, "notes": ["The onsets share the error of HSE06's gap. We have no test on such magnets, and in our tests on 44 magnetic insulators of 3d metals HSE06 missed the measured gap by 0.7 eV on average.", "Coordinates of k are in the reciprocal axes of the conventional cell.", "The remaining notes are on the crystal's structure and ground state.", "r²SCAN can choose the wrong magnetic order, or give one to a crystal that really has none."], "caution": "Some of these results are doubtful; see the notes after them.", "values": {"refractive_index_at_long_wavelengths": 1.63, "electronic_permittivity": 2.66, "refractive_index_at_589_nm": 1.7, "refractive_index_at_589_nm_by_polarisation": {"across c": 1.71, "along c": 1.69}, "birefringence_at_long_wavelengths": 0.026, "birefringence_at_589_nm": 0.024, "abbe_number": null, "onset_of_direct_absorption_at_1_per_μm_eV": 2.7, "onset_above_band_gap_eV": 0.04, "onset_of_direct_absorption_at_10_per_μm_eV": 2.72, "direct_absorption_at_589_nm_per_μm": 0, "efficiency_of_an_ideal_solar_cell_0.5_μm_thick_by_direct_absorption_percent": 6.6}, "structure": {"cell": {"a": 5.113, "c": 10.483}, "sites": [["Li", "2a", 0, 0, 0], ["Li", "2c", 0, 0.5, 0.25], ["Ag", "2b", 0, 0, 0.5], ["Zr", "2d", 0, 0.5, 0.75], ["F", "8g", 0.1585, 0.2967, 0.9196], ["F", "8g", 0.2053, 0.7678, 0.3169]], "relaxed_in": "r²SCAN", "starting_structure": "a calculated one from the Open Quantum Materials Database"}, "ground_state": {"method": "r²SCAN", "program": "dft", "energy_above_hull_meV_per_atom": 42, "magnetic_order": "ferromagnetic", "kind_of_order_is_decided_in_this_method": false}, "notes_on_the_results": {"notes": ["Every transition is moved up by 1.80 eV, which makes the least direct gap 2.70 eV, as in HSE06. The band gap in HSE06 is 2.67 eV, and without phonons nothing is absorbed between the two.", "The transition across r²SCAN's least direct gap, at a point near k = (0.19, 0.03, 0), is forbidden or nearly so: its Kane energy 2|p|²/m is under 0.01 eV. No transition at that point up to 3.0 eV higher has a mean Kane energy of 1 eV. But absorption is strong just above that gap, so the transition across the least direct gap doesn't describe the edge.", "Up to 10 eV, the mean ε₂, smoothed by 0.1 eV, has peaks of 1.2 at 2.8 eV, 1.8 at 4.4 eV, 0.78 at 5.9 eV and 0.18 at 8.3 eV.", "The mean index rises by 0.1417 from 656 to 486 nm, for an Abbe number of 5.0, which doesn't count, since the crystal absorbs at or near those wavelengths.", "Sunlight (AM1.5G) offers 4.3 mA/cm² above the band gap of 2.67 eV, of which a film 500 nm thick on a mirror, with no reflection at its front, absorbs 3.1. With only the radiative loss of a perfect absorber with that gap, a film's efficiency would be 6.6%. That is as uncertain as the absorption near the edge.", "The shift exceeds the gap that it corrects, so the strength of the absorption near the edge is uncertain. Where that absorption is strong, the index is uncertain too, even at long wavelengths. In a magnet one shift for all transitions is crude, and those within an ion's own shell, which colour many such crystals, are missing.", "The remaining notes are on the crystal's structure and ground state.", "The magnetic order is undecided, since the lowest states are too close to rank with confidence.", "Without a U, the gap in r²SCAN of a compound with moments on an open d shell can be several times too narrow."]}, "run_times": {"this_property": ["HSE06 single point with band energies (12 atoms, 4×4×4 k-mesh, bands at 2 k-points, spin-polarised): 20 s on 16 vCPUs (AMD EPYC).", "r²SCAN single point with independent-particle optics (12 atoms, 288 k-points, 144-point k-mesh for the optics, 85 bands, k·p interpolation between the k-points, spin-polarised): 36 s on 4 vCPUs (AMD EPYC).", "r²SCAN single point with independent-particle optics (12 atoms, 288 k-points, 1 k-point for the optics, 21 empty bands, spin-polarised): 34 s on 4 vCPUs (AMD EPYC).", "Together these used 10 vCPU-minutes."]}}